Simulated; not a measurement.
{"formula": "HgNpSnCl6", "space_group": "P312", "property": "magnetic ordering temperature, exchange couplings and magnons", "method": {"name": "r²SCAN+rVV10 fit to collinear orders' energies, with a classical Monte Carlo", "program": "The DFT code and UppASD 6.0.2", "known_error": "Our tests had too few crystals with such spins to give its error."}, "notes": ["These values belong to the calculated collinear order, which may well not be the real one, and another order would have others.", "The couplings are from the energies of collinear orders, with the relaxed crystal held. 10 runs were made, in cells of up to 36 atoms. The k-meshes have 16 to 36 points.", "The Curie–Weiss temperature is much rougher than an ordering temperature, and can have the wrong sign where couplings compete.", "With the same couplings, quantum spins S would have mean-field and Curie–Weiss temperatures (S + 1)/S times as large as these classical ones.", "The remaining notes are on the crystal's structure and ground state.", "A partly filled 5f shell has several states in r²SCAN, and a calculation can end in one that is up to 0.1 eV per atom above the lowest, with another gap and another ranking of the magnetic orders.", "The ground state's moments on neptunium are the spins alone, without the orbital moments that spin–orbit coupling brings. The real moments on neptunium, and their order, may be quite different, or they may vanish.", "r²SCAN puts the filled 5f levels of neptunium too high and the empty ones too low, so the real gap may be much wider than r²SCAN's, as it was by 1.5 to 2 eV in our tests of three dioxides.", "r²SCAN+rVV10 can choose the wrong magnetic order, or give one to a crystal that really has none."], "caution": "Some of these results are doubtful; see the notes after them.", "values": {"curie_temperature_K": null}, "structure": {"cell": {"a": 7.232, "c": 7.238}, "sites": [["Hg", "1a", 0, 0, 0], ["Np", "1d", "1/3", "2/3", 0.5], ["Sn", "1f", "2/3", "1/3", 0.5], ["Cl", "6l", 0.0214, 0.3848, 0.2942]], "relaxed_in": "r²SCAN+rVV10", "starting_structure": "a calculated one from the Alexandria database"}, "ground_state": {"method": "r²SCAN+rVV10", "program": "dft", "energy_above_hull_meV_per_atom": 173, "magnetic_order": "ferromagnetic", "kind_of_order_is_decided_in_this_method": false}, "notes_on_the_results": {"notes": ["Because of the f moments of Np, none of the figures below is given as a value.", "They are fitted to E = −Σ J e·e over pairs of unit vectors, so a positive J favours parallel spins. There are 2 couplings, out to 7.2 Å, which take in those of longer bonds. The fit misses the energies by 0.02 meV per spin, where those energies span 0.47 meV per spin. The spins are Np 3.0 μB, by the orders' net moments. Spin–orbit coupling is left out, and the functional describes the f moments of Np badly, so what follows may be far from the truth.", "The chief couplings in meV, each with the first atom's number of such neighbours: Np–Np +0.09 (6 at 7.23 Å), +0.05 (2 at 7.23 Å).", "All of one atom's couplings add up to: Np +0.65 meV.", "In the model this order is stable against every small turn, so no spiral, canting or other order lies lower.", "In a classical Monte Carlo (UppASD) it orders at 1.8 K, against 2.5 K in mean field. The Curie–Weiss temperature is +2.5 K for these classical spins.", "Magnons, by UppASD's linear spin-wave theory without anisotropy: their band is 0.69 meV wide, and the stiffness D of ħω = Dq² is 3.5 meV Å², the geometric mean of three principal values that run from 1.9 to 4.8. That is an exchange stiffness A of 0.01 pJ/m.", "The remaining notes are on the crystal's structure and ground state.", "The crystal's relaxation moved far from the starting structure.", "The crystal's strongest bonds, judged by their lengths, formed layers before its relaxation, and now form a three-dimensional network.", "The magnetic order is undecided, since the lowest states are too close to rank with confidence. The spins lie 7.2 Å or more apart and hardly couple, so they would be paramagnetic at all but the lowest temperatures.", "The gap depends on the order: in r²SCAN+rVV10 and on the same k-points, another state, with opposed spins and no net moment, has a gap that is 0.09 eV wider."]}, "run_times": {"this_property": ["r²SCAN+rVV10 single point, 10 runs (spin-polarised): from 25 s (18 atoms, 32 k-points) to 2.8 min (36 atoms, 16 k-points) on 16 vCPUs, summing to 17 min.", "UppASD, classical Heisenberg Monte Carlo temperature scan with the model's ground state and spin waves (1 spin and 4 couplings per cell, supercells of some thousands of spins): 15 s on 16 vCPUs (AMD EPYC).", "Together these used 4.6 vCPU-hours."]}}